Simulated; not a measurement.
{"material": "amorphous SiO₂/largely crystalline HfO₂ with an oxide layer of 50% P and 50% U", "family": "dipole layers between amorphous silica and largely crystalline hafnia", "design": {"dopant": "U", "codopant": "P", "share": 50}, "added_cations_1e14_per_cm2": {"P": 3.63, "U": 3.63}, "method": "Learned potentials made this structure. NEP89 quenched the two films, and PET-MAD relaxed them, and then, with every mass set to 25 u, melted the middle of the stack at 5000 K, held it at 3200 K for 4.5 ps, cooled it to 1400 K in 9 ps and then to 100 K, and relaxed it. r²SCAN at 500 eV (PAW, Γ point, dipole correction) then relaxed it for up to 12 steps, towards 0.12 eV/Å. Atoms tagged 0 stayed where the potentials put them, and those tagged 2 moved as one body. The undoped stacks' and crystalline oxides' values were calculated beforehand in the DFT code, with the same PAW files. A threshold shift is the vacuum step of a blank, which is the same stack with a layer of HfO₂, less this stack's. In trials with P alone, no chain of bonds joined the silica to the hafnia in 3 of 16 cells. The shift of such a cell is that of two separate faces with the oxide between them, and not of a bonded gate stack.", "check_against_measurements": "This method missed its check: for six elements, differences between mean shifts were 0.32 V off, where 0.25 was allowed and predicting no change gives 0.44. That supports a large change's direction, and not its size. The other quantities are unchecked. No measured shift was compared for P. No measured shift was compared for U.", "limits": "There is no silicon channel, gate metal or fixed charge, and the layer was put at the interface by hand. The potentials have no explicit long-range electrostatics. PET-MAD's energies favour large dipoles more than r²SCAN's do, so it probably exaggerates differences between layers. The slab's free faces can set its gap. The melt's height is fixed by an assumed volume for each oxide, which the added thickness mostly repeats.", "note": "This is one small glass. Its step scatters from glass to glass by 0.6 to 1.2 V, depending on the layer, so only the mean of many is a prediction. A state's shares are as the DFT code divides it among the atoms, and another division would give other shares.", "zero_of_the_shifts": "The blank only adds HfO₂ to HfO₂, which should shift nothing, yet its vacuum step lies 0.26 ± 0.05 V from that of the stack with no layer, for an unknown cause. So the zero of these shifts is unsure by about that much, and those from the blank were mostly more negative than the measured ones.", "threshold_shift_of_all_cells_V": {"mean": -0.467, "standard_error": 0.073, "cells": 119, "mean_from_the_stack_with_no_layer": -0.19}, "r2SCAN": {"vacuum_step_hafnia_less_silica_eV": -1.782, "slab_gap_eV": 1.51, "highest_filled_state_shares": {"Si": 0.01, "O": 0.93, "Hf": 0.0, "U": 0.02, "P": 0.04}, "lowest_empty_state_shares": {"Si": 0.0, "O": 0.08, "Hf": 0.0, "U": 0.92, "P": 0.0}, "threshold_shift_V": -0.002, "largest_force_left_eV_per_angstrom": 0.1, "dopants": {"P": {"effective_coordination_number": 3.8, "oxygen_bond_angstrom": 1.541, "share_of_its_oxygens_on_Si": 0.33, "share_of_its_oxygens_on_Hf": 0.27}, "U": {"effective_coordination_number": 3.69, "oxygen_bond_angstrom": 1.962, "share_of_its_oxygens_on_Si": 0.19, "share_of_its_oxygens_on_Hf": 0.44}}, "Si_O_Si_bridges": 44, "oxygens_on_one_Si": 8, "O_O_bonds": 0}, "structure_from_the_learned_potentials": {"cell_angstrom": [10.5, 10.5, 31.0], "elements": "Si Si Si O O Si O Si O O O O O Si O Si O Si O O O Si O O Si O O O O O Si Si Si O Si Si O Si O O O O Si O Si O O O O O Si Si O O O Si Si O O O Si O O Si O O O O O O O O O O Hf O Hf Hf Hf O O Hf O O O O O O Hf Hf O Hf Hf O O Hf Hf O O Hf Hf Hf O O O Hf O Hf O Hf Hf O O O O O Hf O O Hf O O O O O O O O O O Hf O O O O O Hf O O Hf O O O Hf O O O O U O O O O O U O U P O P O P O U O O O O O P O O O O", "tags": "011111111000010101011101111100100011001111100111110000000001000010010111211122221121122112212122121221212111221211121122111121211211222121222221111111111111111111111111111111", "positions_angstrom": [[6.223, 4.49, 6.845], [6.055, 4.244, 9.937], [8.432, 2.833, 10.842], [3.91, 2.44, 12.94], [0.2, 9.077, 13.781], [0.326, 3.985, 11.975], [0.613, 4.463, 10.39], [1.135, 8.404, 14.92], [0.436, 5.397, 12.795], [4.187, 0.811, 6.195], [7.568, 8.087, 6.296], [6.368, 3.982, 8.373], [7.666, 4.291, 6.097], [5.747, 7.951, 12.994], [9.73, 7.758, 7.778], [4.908, 2.032, 11.77], [4.166, 2.169, 8.389], [6.992, 0.028, 12.407], [9.373, 4.705, 8.032], [9.433, 3.147, 12.091], [2.095, 9.513, 15.671], [3.267, 8.099, 11.388], [4.89, 8.663, 6.65], [9.9, 8.276, 19.762], [10.109, 10.421, 13.113], [5.435, 5.707, 9.916], [6.355, 7.362, 11.585], [6.711, 9.78, 10.981], [3.679, 10.112, 8.488], [10.27, 10.38, 7.505], [7.366, 0.01, 9.697], [9.988, 9.17, 8.519], [6.169, 7.696, 7.105], [6.127, 0.39, 8.67], [5.696, 7.275, 10.086], [2.778, 3.42, 13.525], [9.416, 6.224, 5.748], [9.2, 7.764, 6.243], [9.32, 2.86, 9.564], [1.443, 3.03, 12.661], [4.165, 8.234, 12.717], [1.898, 7.202, 14.188], [1.881, 6.138, 12.976], [8.571, 9.499, 9.196], [10.389, 3.931, 9.044], [4.219, 7.938, 10.112], [7.795, 1.361, 10.534], [7.395, 4.067, 10.828], [2.213, 6.904, 11.585], [8.55, 0.053, 12.798], [9.216, 4.729, 6.402], [3.746, 9.859, 6.868], [6.428, 7.874, 8.729], [5.076, 3.48, 6.24], [2.205, 9.547, 6.328], [0.645, 10.102, 6.172], [0.906, 2.618, 6.502], [0.977, 9.071, 9.139], [0.717, 1.18, 5.7], [5.056, 3.28, 10.755], [3.995, 2.358, 6.769], [5.842, 6.102, 6.807], [2.51, 2.918, 6.376], [4.596, 0.791, 9.151], [4.43, 0.854, 10.749], [0.59, 2.769, 8.122], [10.373, 3.712, 5.826], [2.424, 9.467, 11.2], [10.183, 8.895, 5.477], [6.381, 9.428, 13.426], [6.217, 1.445, 12.55], [3.02, 5.007, 13.227], [9.726, 4.53, 23.701], [5.427, 8.194, 19.382], [7.792, 4.575, 19.757], [2.829, 5.851, 19.927], [0.977, 0.395, 23.994], [6.226, 8.303, 25.091], [2.722, 3.057, 25.093], [6.226, 9.777, 23.702], [6.151, 3.244, 19.723], [9.764, 1.879, 21.341], [6.225, 1.805, 23.508], [0.976, 0.6, 21.84], [4.572, 2.139, 17.374], [4.474, 1.76, 25.466], [0.975, 1.765, 25.466], [3.592, 9.596, 17.709], [6.3, 1.9, 21.298], [9.725, 3.059, 25.094], [2.727, 9.78, 23.708], [9.667, 7.008, 21.393], [6.222, 3.056, 25.093], [0.529, 6.081, 18.454], [0.975, 7.013, 25.467], [9.728, 8.308, 25.095], [4.369, 9.855, 20.2], [2.726, 1.807, 23.508], [7.806, 8.347, 21.191], [4.475, 0.393, 23.993], [4.473, 5.642, 23.987], [8.039, 9.738, 19.799], [6.228, 7.054, 23.504], [4.495, 8.456, 21.704], [7.971, 1.76, 25.464], [0.993, 9.713, 20.179], [4.461, 5.847, 21.856], [2.692, 1.994, 21.38], [7.976, 7.01, 25.46], [0.974, 5.647, 23.99], [6.132, 7.159, 21.378], [0.971, 4.207, 25.52], [7.99, 0.664, 21.849], [0.972, 3.159, 21.54], [4.444, 3.084, 21.583], [4.474, 4.202, 25.514], [1.091, 4.646, 20.071], [1.065, 5.875, 21.805], [9.731, 1.81, 23.51], [2.726, 8.306, 25.093], [6.25, 0.305, 19.898], [7.839, 5.921, 21.849], [2.684, 0.521, 19.975], [4.502, 0.628, 21.823], [7.974, 4.203, 25.516], [9.676, 5.198, 20.408], [9.728, 9.78, 23.706], [0.963, 8.355, 21.67], [8.145, 3.085, 21.164], [6.224, 4.527, 23.701], [2.729, 7.237, 21.45], [9.708, 0.333, 19.952], [4.477, 7.008, 25.46], [2.724, 7.057, 23.506], [9.736, 7.059, 23.507], [5.698, 9.833, 16.127], [7.974, 5.642, 23.989], [2.724, 3.266, 19.622], [2.722, 4.53, 23.705], [7.975, 0.392, 23.993], [4.477, 9.45, 25.518], [7.974, 9.452, 25.519], [0.978, 9.456, 25.523], [4.486, 4.467, 20.108], [6.082, 5.762, 19.879], [1.076, 9.584, 18.022], [2.155, 1.087, 17.029], [8.35, 2.517, 15.03], [3.05, 3.083, 17.226], [2.756, 8.47, 19.822], [6.085, 7.199, 14.342], [4.124, 4.734, 17.98], [8.252, 6.331, 18.612], [9.844, 1.664, 16.919], [6.973, 8.645, 15.85], [2.821, 6.911, 16.892], [9.658, 7.279, 17.73], [2.243, 10.07, 17.148], [5.719, 7.156, 16.986], [10.034, 2.952, 17.824], [8.74, 3.75, 17.974], [9.122, 1.34, 15.411], [1.626, 0.987, 9.844], [4.127, 7.277, 18.063], [8.331, 7.38, 15.826], [2.761, 3.25, 15.134], [0.797, 3.675, 17.287], [10.458, 2.673, 19.302], [8.506, 10.468, 15.642], [1.319, 10.177, 10.391], [0.176, 10.312, 11.517], [8.09, 8.964, 17.944], [0.289, 7.798, 16.146], [10.335, 1.044, 14.339]]}, "structure_after_r2SCAN": {"cell_angstrom": [10.5, 10.5, 31.0], "elements": "Si Si Si O O Si O Si O O O O O Si O Si O Si O O O Si O O Si O O O O O Si Si Si O Si Si O Si O O O O Si O Si O O O O O Si Si O O O Si Si O O O Si O O Si O O O O O O O O O O Hf O Hf Hf Hf O O Hf O O O O O O Hf Hf O Hf Hf O O Hf Hf O O Hf Hf Hf O O O Hf O Hf O Hf Hf O O O O O Hf O O Hf O O O O O O O O O O Hf O O O O O Hf O O Hf O O O Hf O O O O U O O O O O U O U P O P O P O U O O O O O P O O O O", "tags": "011111111000010101011101111100100011001111100111110000000001000010010111211122221121122112212122121221212111221211121122111121211211222121222221111111111111111111111111111111", "positions_angstrom": [[6.223, 4.49, 6.845], [6.032, 4.201, 9.938], [8.4, 2.793, 10.817], [3.894, 2.264, 12.959], [0.002, 8.619, 13.632], [0.285, 3.838, 11.932], [0.605, 4.424, 10.398], [0.858, 7.927, 14.826], [0.421, 5.203, 12.809], [4.187, 0.811, 6.195], [7.568, 8.087, 6.296], [6.368, 3.982, 8.373], [7.666, 4.291, 6.097], [5.676, 7.801, 12.893], [9.73, 7.758, 7.778], [4.915, 1.936, 11.781], [4.166, 2.169, 8.389], [6.902, -0.137, 12.407], [9.373, 4.705, 8.032], [9.372, 3.064, 12.094], [1.759, 9.041, 15.634], [3.204, 7.938, 11.322], [4.89, 8.663, 6.65], [9.515, 7.531, 19.676], [10.011, 10.034, 13.022], [5.362, 5.644, 9.898], [6.339, 7.302, 11.495], [6.635, 9.724, 10.933], [3.679, 10.112, 8.488], [10.27, 10.38, 7.505], [7.347, -0.018, 9.696], [9.988, 9.17, 8.519], [6.169, 7.696, 7.105], [6.127, 0.39, 8.67], [5.649, 7.215, 10.018], [2.684, 3.187, 13.439], [9.416, 6.224, 5.748], [9.2, 7.764, 6.243], [9.312, 2.854, 9.557], [1.399, 2.82, 12.515], [4.093, 8.028, 12.656], [1.896, 6.943, 14.125], [1.883, 5.914, 12.901], [8.571, 9.499, 9.196], [10.389, 3.931, 9.044], [4.156, 7.845, 10.039], [7.776, 1.326, 10.527], [7.386, 4.049, 10.81], [2.188, 6.702, 11.512], [8.47, -0.247, 12.704], [9.216, 4.729, 6.402], [3.746, 9.859, 6.868], [6.428, 7.874, 8.729], [5.076, 3.48, 6.24], [2.205, 9.547, 6.328], [0.645, 10.102, 6.172], [0.906, 2.618, 6.502], [0.977, 9.071, 9.139], [0.717, 1.18, 5.7], [5.078, 3.211, 10.796], [3.995, 2.358, 6.769], [5.842, 6.102, 6.807], [2.51, 2.918, 6.376], [4.596, 0.791, 9.151], [4.404, 0.801, 10.742], [0.59, 2.769, 8.122], [10.373, 3.712, 5.826], [2.395, 9.329, 11.207], [10.183, 8.895, 5.477], [6.248, 9.263, 13.401], [6.202, 1.313, 12.564], [2.993, 4.766, 13.18], [9.405, 3.581, 23.526], [5.078, 7.276, 19.275], [7.491, 3.753, 19.64], [2.526, 4.983, 19.746], [0.656, -0.554, 23.819], [5.905, 7.354, 24.916], [2.401, 2.108, 24.918], [5.905, 8.828, 23.527], [5.844, 2.38, 19.586], [9.482, 1.048, 21.198], [5.904, 0.856, 23.333], [0.664, -0.281, 21.695], [4.336, 1.595, 16.837], [4.153, 0.811, 25.291], [0.654, 0.816, 25.291], [3.302, 8.795, 17.626], [5.979, 1.014, 21.138], [9.404, 2.11, 24.918], [2.406, 8.831, 23.532], [9.361, 6.113, 21.208], [5.901, 2.107, 24.918], [0.203, 5.539, 18.387], [0.654, 6.064, 25.292], [9.408, 7.359, 24.92], [4.049, 8.962, 20.06], [2.405, 0.858, 23.333], [7.477, 7.445, 21.118], [4.154, -0.556, 23.818], [4.152, 4.693, 23.812], [7.752, 8.928, 19.819], [5.908, 6.105, 23.329], [4.158, 7.554, 21.574], [7.65, 0.812, 25.289], [0.674, 8.86, 20.08], [4.148, 4.932, 21.682], [2.411, 1.11, 21.233], [7.655, 6.061, 25.285], [0.654, 4.698, 23.815], [5.801, 6.282, 21.211], [0.65, 3.258, 25.345], [7.67, -0.26, 21.659], [0.718, 2.295, 21.385], [4.152, 2.191, 21.456], [4.153, 3.252, 25.339], [0.805, 3.755, 19.884], [0.753, 4.97, 21.629], [9.41, 0.86, 23.335], [2.405, 7.357, 24.918], [5.908, -0.569, 19.759], [7.528, 4.98, 21.631], [2.38, -0.357, 19.858], [4.186, -0.271, 21.672], [7.653, 3.254, 25.341], [9.405, 4.289, 20.219], [9.407, 8.831, 23.531], [0.627, 7.444, 21.53], [7.828, 2.186, 21.012], [5.904, 3.578, 23.526], [2.394, 6.342, 21.291], [9.418, -0.465, 19.82], [4.156, 6.059, 25.285], [2.403, 6.108, 23.331], [9.415, 6.11, 23.332], [5.575, 9.46, 16.122], [7.653, 4.693, 23.814], [2.498, 2.398, 19.434], [2.401, 3.58, 23.53], [7.654, -0.557, 23.818], [4.156, 8.501, 25.343], [7.653, 8.503, 25.344], [0.657, 8.506, 25.348], [4.208, 3.595, 19.998], [5.778, 4.9, 19.704], [0.774, 8.872, 17.94], [1.993, 0.429, 17.167], [8.078, 1.791, 15.011], [2.783, 2.444, 17.044], [2.41, 7.604, 19.687], [6.014, 6.93, 14.17], [3.91, 3.994, 17.836], [8.013, 5.548, 18.504], [9.762, 1.036, 16.779], [6.743, 8.167, 15.826], [2.462, 6.058, 16.746], [9.342, 6.626, 17.585], [1.974, 9.396, 17.137], [5.241, 6.717, 16.71], [9.788, 2.236, 17.77], [8.457, 2.953, 17.865], [8.985, 0.698, 15.33], [1.627, 0.939, 9.96], [3.773, 6.418, 17.907], [7.986, 6.715, 15.86], [2.443, 2.915, 15.022], [0.549, 3.105, 17.423], [10.17, 1.839, 19.214], [8.493, 9.776, 15.545], [1.319, 10.094, 10.407], [0.144, 10.12, 11.495], [7.764, 8.28, 17.884], [-0.009, 7.152, 15.929], [10.238, 0.583, 14.299]]}, "run_times": ["melt and quench of 2 cells with the learned potential PET-MAD, 64 runs (174 atoms): 2,369 to 5,615 s each on 4 vCPUs (AMD EPYC, Intel Xeon).", "r²SCAN relaxation, 128 runs (174 atoms): 483 to 8,116 s each on 16 vCPUs (AMD EPYC, Intel Xeon).", "HSE06 single point, 4 runs (174 atoms): 619 to 844 s each on 16 vCPUs (AMD EPYC)."]}